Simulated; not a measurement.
{"formula": "ScIr2", "space_group": "Fd-3m", "property": "relaxed structure and ground state", "method": {"name": "PBE", "program": "VASP 6.6.1", "in_general": "The crystal is relaxed with density functional theory in VASP, a plane-wave PAW code, using PBE, a GGA functional, with spin. DFT starts from a learned potential's guess (PET-MAD or PET-OMat) where that lies near the starting structure, and from the starting structure too where the guess goes far. A few collinear magnetic orders are tried wherever a moment survives, and the relaxation keeps the starting symmetry unless such an order lowers it. All this is at 0 K, for perfectly ordered crystals, without zero-point energy, spin–orbit coupling, a Hubbard U or long-range dispersion forces. VASP gives the energies, forces and stresses, and our own optimiser moves the atoms and the cell, with the stress corrected for the finite cutoff."}, "values": {"volume_Å3_per_atom": 16.9, "density_g_per_cm3": 14.06, "formation_energy_eV_per_atom": -0.749, "band_gap_eV": 0.0, "magnetic_order": "none"}, "structure": {"origin_choice": 2, "cell": {"a": 7.402}, "sites": [["Sc", "8a", 0.125, 0.125, 0.125], ["Ir", "16d", 0.5, 0.5, 0.5]], "relaxed_in": "PBE", "starting_structure": "a measured one from the Crystallography Open Database", "before_relaxation": {"space_group": "Fd-3m", "origin_choice": 2, "cell": {"a": 7.348}, "sites": [["Sc", "8a", 0.125, 0.125, 0.125], ["Ir", "16d", 0.5, 0.5, 0.5]]}}, "measured": ["Measured at an unlisted temperature: a = 7.348 Å (Compton and Matthias, Acta Crystallographica 12, 651, 1959; COD 2310175). The relaxed volume is 2.2% larger."], "notes_on_the_results": {"notes": ["Relaxed ScIr₂: space group Fd-3m, 6 atoms in the primitive cell, 16.90 Å³ per atom, 14.06 g/cm³", "Neighbours: Sc has 12 Ir at 3.07 Å and 4 Sc at 3.21 Å. Ir has 6 Ir at 2.62 Å and 6 Sc at 3.07 Å [icosahedron].", "Formation energy: −0.749 eV per atom, from hcp Sc (space group P6_3/mmc) and fcc Ir (space group Fm-3m).", "Magnetism: no moments. No lower state came from starting with parallel or opposed spins.", "Band gap (PBE): none, so it is a metal. The density of states at the Fermi level, averaged over about 0.1 eV, is 0.62 per eV per atom."]}, "run_times": {"this_calculation": ["VASP, PBE single point, 9 runs: from 17 s (6 atoms, 4×4×4 k-mesh, spin-polarised, light settings) to 2.8 min (12 atoms, 108 k-points, spin-polarised, light settings) on 16 vCPUs (AMD EPYC), summing to 6.7 min.", "The learned potential PET-OMat, finite-difference Hessian to precondition DFT's relaxation (6 atoms): 12 s on 4 vCPUs (AMD EPYC).", "VASP, PBE relaxation (6 atoms, 6×6×6 k-mesh, 2 steps): 46 s on 16 vCPUs (AMD EPYC).", "VASP, PBE single point with band energies (6 atoms, 432 k-points, bands at 45 k-points): 32 s on 16 vCPUs (AMD EPYC).", "Together these used 2.1 vCPU-hours."]}}